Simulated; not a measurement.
{"formula": "Y3RhPt2Al2Sn", "space_group": "Amm2", "property": "plasma frequency and Fermi velocity", "method": {"name": "r²SCAN", "program": "The DFT code and BoltzTraP2 26.3.1", "known_error": "In our tests on 28 metals, its plasma frequencies missed the measured ones by 13% in the median and were mostly too high, most of all in the magnets Fe and FeSn, at 1.7 and 2.6 times the measured."}, "notes": ["BoltzTraP2 interpolated the bands from 501 irreducible k-points. The sums over the Fermi surface are at 300 K, without spin–orbit coupling. The plasma frequency is Drude's, unscreened. All electrons are taken to have one mean free path λ, which isn't calculated. Correlations that make electrons heavier are left out."], "values": {"plasma_frequency_eV": 3.72, "rms_fermi_velocity_1e5_m_per_s": 3.65, "resistivity_times_mean_free_path_1e-16_ohm_m2": 15.0, "lowest_plasma_frequency_eV": 2.79, "highest_plasma_frequency_eV": 4.75, "resistivity_times_mean_free_path_along_best_axis_1e-16_ohm_m2": 9.72, "resistivity_times_mean_free_path_along_worst_axis_1e-16_ohm_m2": 23.7}, "structure": {"cell": {"a": 3.885, "b": 12.606, "c": 7.424}, "sites": [["Y", "2a", 0, 0, 0], ["Y", "4d", 0, 0.208, 0.3852], ["Rh", "2a", 0, 0, 0.614], ["Pt", "4e", 0.5, 0.1714, 0.0862], ["Al", "4e", 0.5, 0.121, 0.7155], ["Sn", "2b", 0.5, 0, 0.3492]], "relaxed_in": "r²SCAN", "starting_structure": "a calculated one from the Open Quantum Materials Database"}, "ground_state": {"method": "r²SCAN", "program": "dft", "energy_above_hull_meV_per_atom": 51, "magnetic_order": "none"}, "notes_on_the_results": {"notes": ["The plasma frequency is 4.75 eV along a, 3.33 along c and 2.79 along b, with a root mean square of 3.72. On their own k-mesh, these sums have 0.80 states per eV and atom at the Fermi level.", "The resistivity times λ is 9.72 × 10⁻¹⁶ Ω m² along a, 18.2 along c and 23.7 along b, with a harmonic mean of 15.0."]}, "run_times": {"this_property": ["r²SCAN single point with band energies (9 atoms, 240 k-points, bands at 81 k-points): 26 s on 4 vCPUs (AMD EPYC).", "r²SCAN single point with band energies, 4 runs (9 atoms, 240 k-points): from 15 s (bands at 198 k-points) to 27 s (bands at 320 k-points) on 16 vCPUs (AMD EPYC), summing to 87 s.", "BoltzTraP2, band interpolation and Boltzmann transport, 3 runs (9 atoms, 6 bands): from 4 s (81 irreducible k-points) to 5 s (501 irreducible k-points) on 4 vCPUs (Intel Xeon), summing to 13 s.", "Together these used 26 vCPU-minutes."]}}